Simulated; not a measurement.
{"material": "CaZr₀.₅Sn₀.₅O₃/SrZrO₃ on KTaO₃(001)", "family": "junctions of perovskite oxides", "design": {"substrate": "KTaO3", "face": "001", "first": "CaZr0.5Sn0.5O3", "second": "SrZrO3"}, "junction": "CaZr₀.₅Sn₀.₅O₃/SrZrO₃ on KTaO₃(001)", "structure": "perovskite", "substrate": "KTaO₃", "face": "(001)", "method": {"program": "dft", "version": "0.2.0 for most permittivities and relaxations of superlattices", "settings": "PAW at 520 eV. Each layer is relaxed in r²SCAN as a strained bulk crystal. Its band edges are those of a dielectric-dependent hybrid, which is PBE0 with its share of exact exchange set once to the inverse of the layer's electronic permittivity in r²SCAN. r²SCAN adds the shifts from a finer k-mesh and from spin–orbit coupling. The potentials at the atoms of an r²SCAN superlattice line up the two layers, whose middles are held while the interfaces relax, and the barriers are the mean of its two interfaces'."}, "check_against_measurements": {"summary": "The barrier for holes was compared with five measured junctions (Schafranek et al., 2011; Treske et al., 2015; Baniecki et al., 2017; Kim et al., 2019; Hoffmann et al., 2026), which are too few for a verdict. Two of the five are photoemission values that their authors think 0.3 and 0.4 eV too small, and two more junctions were left out since laboratories disagree. Its mean error was 0.58 eV in a value, more than the measured values' mean size of 0.34 eV, and 0.43 eV in a change between two junctions, which beats predicting no change (0.73 eV) only through one of the five. Two barriers calculated as 1.1 eV were measured as 0.16 and 0.30 eV, and one calculated as −0.54 eV as 0.15 eV. HSE06, which hadn't been chosen beforehand, did better on the same five, with 0.37 eV in a value and 0.16 eV in a change. The barrier for electrons did worse than predicting no change, with a mean error of 1.2 eV on six junctions, whose values were derived from valence offsets and gaps, or from tunnelling fits that their authors call underestimates (Kim et al., 2017 and 2019; Cho et al., 2021). Alloys and the gaps are unchecked.", "properties": {"barrier for holes": {"bar": "missed, with too few cases, an error in a change of 0.43 eV, against a bar of 0.35 and 0.73 for predicting no change, and an error in a value of 0.58 eV, against a bar of 0.17", "least_change_taken_as_resolved": "0.75 eV"}}, "failed": {"barrier for electrons": "an error in a change of 0.83 eV, against a bar of 0.13 and 0.27 for predicting no change"}}, "warnings": "An alloy is one small ordered cell, the interfaces are undoped, and the atoms don't vibrate. Whether a layer could be grown, or would relax its strain, separate or take another structure, is untested. Each bulk layer keeps a centre of inversion, so a ferroelectric is calculated unpolarised. The superlattice's free planes can polarise. In five junctions with a titanate, barring their moves in the plane changed the r²SCAN line-up by up to 0.05 eV. Relaxed in the DFT code's r²SCAN, eleven alloys' lattice constants lay from 0.1% below to 0.8% above the interpolated ones, so an alloy's strains can be out by that much. Two B cations in equal amounts are in rock-salt order, whose gap may be far from a random alloy's. The layers share an AO plane at one interface and a BO₂ plane at the other, and the barriers are the mean of the two. Those planes leave no charge even where the cations' valences differ, so any electron gas is left out.", "definitions": "The barrier for electrons is the second layer's conduction edge less the first's, and that for holes is the first's valence edge less the second's. Of the four methods, the last is the result, and the only one that the check against measurements speaks of. The substrate only sets the lattice in the plane. Strain is positive under tension, against a lattice that in an alloy is interpolated linearly between calculated ones.", "barriers_from_the_first_layer_into_the_second_eV": {"r²SCAN": {"electrons": -0.497, "holes": -0.056}, "HSE06": {"electrons": -0.52, "holes": -0.044}, "dielectric-dependent hybrid": {"electrons": -0.571, "holes": -0.143}, "that hybrid with spin–orbit coupling": {"electrons": -0.595, "holes": -0.162}}, "calculated_alignment": "straddling (type I)", "layers": [{"material": "CaZr₀.₅Sn₀.₅O₃", "is_an_ordered_model_of_an_alloy": true, "strains_along_the_cell_vectors_in_the_plane_percent": [0.2, 0.2], "principal_strains_in_the_plane_percent": [0.2, 0.2], "strain_along_the_growth_percent": -0.12, "mean_bonds_A": {"Zr–O": 2.093, "Sn–O": 2.065}, "mean_B_O_B_angles_degrees": {"in the plane": 147.5, "across the plane": 145.6}, "electronic_permittivity_r2scan": 4.02, "share_of_exact_exchange": 0.249, "orbitals_of_the_edges_r2scan": {"valence": {"O 2p": 0.989}, "conduction": {"O 2s": 0.092, "O 2p": 0.108, "Zr 5s": 0.014, "Zr 4d": 0.492, "Sn 5s": 0.292}}, "gap_eV": {"r²SCAN": 4.847, "HSE06": 5.91, "dielectric-dependent hybrid": 6.656, "that hybrid with spin–orbit coupling": 6.653}, "structure_before_relaxing_A": {"symbols": ["O", "O", "O", "O", "O", "O", "O", "O", "O", "O", "O", "O", "Zr", "Sn", "Sn", "Zr", "Ca", "Ca", "Ca", "Ca"], "cell": [[5.643, 0.0, 0.0], [0.0, 5.643, 0.0], [0.0, 0.0, 7.955681]], "positions": [[1.269675, 1.551825, -0.198888], [4.091175, 1.269675, 0.198888], [1.551825, 4.373325, -0.198888], [4.373325, 4.091175, 0.198888], [0.282155, 0.0, 1.98892], [2.539345, 2.8215, 1.98892], [1.269675, 1.551825, 4.176729], [4.091175, 1.269675, 3.778952], [1.551825, 4.373325, 4.176729], [4.373325, 4.091175, 3.778952], [-0.282155, 0.0, 5.96676], [3.103655, 2.8215, 5.96676], [0.0, 0.0, 0.0], [2.8215, 2.8215, 0.0], [0.0, 0.0, 3.97784], [2.8215, 2.8215, 3.97784], [2.8215, 0.0, 1.98892], [0.0, 2.8215, 1.98892], [2.8215, 0.0, 5.96676], [0.0, 2.8215, 5.96676]]}, "structure_after_relaxing_A": {"symbols": ["O", "O", "O", "O", "O", "O", "O", "O", "O", "O", "O", "O", "Zr", "Sn", "Sn", "Zr", "Ca", "Ca", "Ca", "Ca"], "cell": [[5.643, 0.0, 0.0], [0.0, 5.643, 0.0], [-0.024905, 0.0, 7.955355]], "positions": [[1.121051, 1.691604, 7.519262], [3.937415, 1.140999, 0.420885], [1.68068, 4.502001, 7.534469], [4.497044, 3.951396, 0.436093], [0.572883, 0.209649, 2.005519], [2.236164, 3.031149, 1.972159], [1.103462, 1.680501, 4.398563], [3.955003, 1.129896, 3.541585], [1.663091, 4.513104, 4.41377], [4.514633, 3.962499, 3.556792], [5.045211, -0.209649, 5.949836], [3.381931, 2.611851, 5.983196], [0.0, 0.0, -0.0], [2.8215, 2.8215, 0.0], [-0.012453, 0.0, 3.977677], [2.809047, 2.8215, 3.977677], [2.875451, -0.26129, 1.973563], [-0.066403, 2.56021, 2.004114], [2.742644, 0.26129, 5.981792], [0.041498, 3.08279, 5.95124]]}}, {"material": "SrZrO₃", "is_an_ordered_model_of_an_alloy": false, "strains_along_the_cell_vectors_in_the_plane_percent": [-2.91, -2.91], "principal_strains_in_the_plane_percent": [-2.91, -2.91], "strain_along_the_growth_percent": 2.93, "mean_bonds_A": {"Zr–O": 2.08}, "mean_B_O_B_angles_degrees": {"in the plane": 150.8, "across the plane": 175.5}, "electronic_permittivity_r2scan": 4.27, "share_of_exact_exchange": 0.234, "orbitals_of_the_edges_r2scan": {"valence": {"O 2p": 0.988, "Zr 4p": 0.011}, "conduction": {"O 2p": 0.037, "Zr 4d": 0.96}}, "gap_eV": {"r²SCAN": 4.294, "HSE06": 5.346, "dielectric-dependent hybrid": 5.942, "that hybrid with spin–orbit coupling": 5.897}, "structure_before_relaxing_A": {"symbols": ["O", "O", "O", "O", "O", "O", "O", "O", "O", "O", "O", "O", "Zr", "Zr", "Zr", "Zr", "Sr", "Sr", "Sr", "Sr"], "cell": [[5.643, 0.0, 0.0], [0.0, 5.643, 0.0], [0.0, 0.0, 8.366834]], "positions": [[1.269675, 1.551825, -0.209156], [4.091175, 1.269675, 0.209156], [1.551825, 4.373325, -0.209156], [4.373325, 4.091175, 0.209156], [0.28217, 0.0, 2.091708], [2.53933, 2.8215, 2.091708], [1.551825, 1.269675, 4.392573], [4.373325, 1.551825, 3.974261], [1.269675, 4.091175, 4.392573], [4.091175, 4.373325, 3.974261], [-0.28217, 0.0, 6.275125], [3.10367, 2.8215, 6.275125], [0.0, 0.0, 0.0], [2.8215, 2.8215, 0.0], [0.0, 0.0, 4.183417], [2.8215, 2.8215, 4.183417], [2.8215, 0.0, 2.091708], [0.0, 2.8215, 2.091708], [2.8215, 0.0, 6.275125], [0.0, 2.8215, 6.275125]]}, "structure_after_relaxing_A": {"symbols": ["O", "O", "O", "O", "O", "O", "O", "O", "O", "O", "O", "O", "Zr", "Zr", "Zr", "Zr", "Sr", "Sr", "Sr", "Sr"], "cell": [[5.643, 0.0, 0.0], [0.0, 5.643, 0.0], [0.0, -0.013541, 8.460577]], "positions": [[1.044748, 1.763244, 8.408936], [3.866248, 1.044715, 0.051641], [1.776752, 4.584744, 8.408936], [4.598252, 3.866215, 0.051641], [0.083104, -0.003385, 2.115144], [2.738396, 2.818115, 2.115144], [1.776752, 1.037945, 4.28193], [4.598252, 1.770014, 4.178648], [1.044748, 3.859445, 4.28193], [3.866248, 4.591514, 4.178648], [5.559896, -0.010156, 6.345433], [2.904604, 2.811344, 6.345433], [-0.0, -0.0, -0.0], [2.8215, 2.8215, 0.0], [0.0, -0.00677, 4.230289], [2.8215, 2.81473, 4.230289], [2.802171, -0.003385, 2.115144], [0.019329, 2.818115, 2.115144], [2.840829, -0.010156, 6.345433], [-0.019329, 2.811344, 6.345433]]}}], "superlattice": {"thicknesses_A": {"CaZr₀.₅Sn₀.₅O₃": 21.9, "SrZrO₃": 27.5}, "atoms_held": [1, 3, 6, 8, 11, 14, 17, 20, 23, 26, 29, 31, 34, 36, 39, 42, 45, 48, 51, 53, 56, 59, 63, 66, 70, 73, 76, 79, 82, 85, 89, 92, 95, 98, 102, 105, 108, 111, 115, 118], "structure_before_relaxing_A": {"symbols": ["O", "O", "O", "O", "O", "O", "O", "O", "O", "O", "O", "O", "O", "O", "O", "O", "O", "O", "O", "O", "O", "O", "O", "O", "O", "O", "O", "O", "O", "O", "O", "O", "O", "Zr", "Zr", "Zr", "Sn", "Sn", "Sn", "Sn", "Sn", "Zr", "Zr", "Zr", "Ca", "Ca", "Ca", "Ca", "Ca", "Ca", "Ca", "Ca", "Ca", "Ca", "Ca", "O", "O", "O", "O", "O", "O", "O", "O", "O", "O", "O", "O", "O", "O", "O", "O", "O", "O", "O", "O", "O", "O", "O", "O", "O", "O", "O", "O", "O", "O", "O", "O", "O", "O", "O", "O", "O", "O", "O", "Zr", "Zr", "Zr", "Zr", "Zr", "Zr", "Zr", "Zr", "Zr", "Zr", "Zr", "Zr", "Zr", "Sr", "Sr", "Sr", "Sr", "Sr", "Sr", "Sr", "Sr", "Sr", "Sr", "Sr", "Sr", "Sr"], "cell": [[5.643, 0.0, 0.0], [0.0, 5.643, 0.0], [-0.068489, -0.044008, 49.374102]], "positions": [[1.077467, 1.647596, 48.938009], [1.121051, 1.691604, 7.519262], [1.096146, 1.691604, 15.474617], [3.91251, 1.140999, 8.37624], [3.887605, 1.140999, 16.331595], [1.637096, 4.457993, 48.953216], [1.68068, 4.502001, 7.534469], [1.655775, 4.502001, 15.489824], [4.472139, 3.951396, 8.391448], [4.447234, 3.951396, 16.346803], [0.572883, 0.209649, 2.005519], [0.547978, 0.209649, 9.960874], [0.523073, 0.209649, 17.916229], [2.236164, 3.031149, 1.972159], [2.211259, 3.031149, 9.927514], [2.186354, 3.031149, 17.882869], [1.103462, 1.680501, 4.398563], [1.078557, 1.680501, 12.353918], [1.053652, 1.680501, 20.309273], [3.955003, 1.129896, 3.541585], [3.930098, 1.129896, 11.49694], [3.905193, 1.129896, 19.452295], [1.663091, 4.513104, 4.41377], [1.638186, 4.513104, 12.369125], [1.613281, 4.513104, 20.32448], [4.514633, 3.962499, 3.556792], [4.489728, 3.962499, 11.512147], [4.464823, 3.962499, 19.467502], [5.045211, 5.433351, 5.949836], [5.020306, 5.433351, 13.905191], [3.381931, 2.611851, 5.983196], [3.357026, 2.611851, 13.938551], [3.332121, 2.611851, 21.893906], [0.0, -0.0, 0.0], [5.618095, -0.0, 7.955355], [5.59319, -0.0, 15.91071], [2.796595, 2.8215, 7.955355], [2.77169, 2.8215, 15.91071], [5.630547, -0.0, 3.977677], [5.605642, -0.0, 11.933032], [5.580737, -0.0, 19.888387], [2.809047, 2.8215, 3.977677], [2.784142, 2.8215, 11.933032], [2.759237, 2.8215, 19.888387], [2.875451, 5.38171, 1.973563], [2.850546, 5.38171, 9.928918], [2.825641, 5.38171, 17.884273], [5.576597, 2.56021, 2.004114], [5.551692, 2.56021, 9.959469], [5.526787, 2.56021, 17.914824], [2.742644, 0.26129, 5.981792], [2.717739, 0.26129, 13.937147], [0.041498, 3.08279, 5.95124], [0.016593, 3.08279, 13.906595], [-0.008312, 3.08279, 21.86195], [0.976259, 1.7734, 23.940729], [0.976259, 1.759859, 32.401306], [0.976259, 1.746318, 40.861883], [3.797759, 1.04133, 24.044011], [3.797759, 1.027789, 32.504588], [3.797759, 1.014248, 40.965165], [3.866248, 1.044715, 0.051641], [1.708263, 4.5949, 23.940729], [1.708263, 4.581359, 32.401306], [1.708263, 4.567818, 40.861883], [4.529763, 3.86283, 24.044011], [4.529763, 3.849289, 32.504588], [4.529763, 3.835748, 40.965165], [4.598252, 3.866215, 0.051641], [0.014615, -0.00677, 26.107514], [0.014615, -0.020311, 34.568091], [0.014615, -0.033852, 43.028668], [2.669907, 2.81473, 26.107514], [2.669907, 2.801189, 34.568091], [2.669907, 2.787648, 43.028668], [1.708263, 1.03456, 28.2743], [1.708263, 1.021019, 36.734877], [1.708263, 1.007478, 45.195454], [4.529763, 1.766629, 28.171018], [4.529763, 1.753088, 36.631595], [4.529763, 1.739547, 45.092172], [0.976259, 3.85606, 28.2743], [0.976259, 3.842519, 36.734877], [0.976259, 3.828978, 45.195454], [3.797759, 4.588129, 28.171018], [3.797759, 4.574588, 36.631595], [3.797759, 4.561047, 45.092172], [5.491407, -0.0, 21.877226], [5.491407, -0.013541, 30.337803], [5.491407, -0.027082, 38.79838], [5.491407, -0.040623, 47.258957], [2.836115, 2.807959, 30.337803], [2.836115, 2.794418, 38.79838], [2.836115, 2.780877, 47.258957], [5.574511, -0.003385, 23.99237], [5.574511, -0.016926, 32.452947], [5.574511, -0.030467, 40.913524], [2.753011, 2.818115, 23.99237], [2.753011, 2.804574, 32.452947], [2.753011, 2.791033, 40.913524], [2.8215, 2.8215, -0.0], [5.574511, -0.010155, 28.222659], [5.574511, -0.023696, 36.683236], [5.574511, -0.037237, 45.143813], [2.753011, 2.811345, 28.222659], [2.753011, 2.797804, 36.683236], [2.753011, 2.784263, 45.143813], [2.733682, -0.00677, 26.107514], [2.733682, -0.020311, 34.568091], [2.733682, -0.033852, 43.028668], [5.59384, 2.81473, 26.107514], [5.59384, 2.801189, 34.568091], [-0.04916, 2.787648, 43.028668], [2.77234, -0.0, 21.877226], [2.77234, -0.013541, 30.337803], [2.77234, -0.027082, 38.79838], [2.77234, -0.040623, 47.258957], [5.555182, 2.807959, 30.337803], [5.555182, 2.794418, 38.79838], [5.555182, 2.780877, 47.258957]]}, "structure_after_relaxing_A": {"symbols": ["O", "O", "O", "O", "O", "O", "O", "O", "O", "O", "O", "O", "O", "O", "O", "O", "O", "O", "O", "O", "O", "O", "O", "O", "O", "O", "O", "O", "O", "O", "O", "O", "O", "Zr", "Zr", "Zr", "Sn", "Sn", "Sn", "Sn", "Sn", "Zr", "Zr", "Zr", "Ca", "Ca", "Ca", "Ca", "Ca", "Ca", "Ca", "Ca", "Ca", "Ca", "Ca", "O", "O", "O", "O", "O", "O", "O", "O", "O", "O", "O", "O", "O", "O", "O", "O", "O", "O", "O", "O", "O", "O", "O", "O", "O", "O", "O", "O", "O", "O", "O", "O", "O", "O", "O", "O", "O", "O", "O", "Zr", "Zr", "Zr", "Zr", "Zr", "Zr", "Zr", "Zr", "Zr", "Zr", "Zr", "Zr", "Zr", "Sr", "Sr", "Sr", "Sr", "Sr", "Sr", "Sr", "Sr", "Sr", "Sr", "Sr", "Sr", "Sr"], "cell": [[5.643, 0.0, 0.0], [0.0, 5.643, 0.0], [-0.068489, -0.044008, 49.374102]], "positions": [[0.978098, 1.705385, 49.086649], [1.121051, 1.691604, 7.519262], [1.09658, 1.688461, 15.464135], [3.91251, 1.140999, 8.37624], [3.881918, 1.138924, 16.339348], [1.700458, 4.532033, 49.076999], [1.68068, 4.502001, 7.534469], [1.653819, 4.502695, 15.499447], [4.472139, 3.951396, 8.391448], [4.445015, 3.952268, 16.356594], [0.552237, 0.192775, 2.009949], [0.547978, 0.209649, 9.960874], [0.507174, 0.230762, 17.920199], [2.261887, 3.026667, 1.992428], [2.211259, 3.031149, 9.927514], [2.186666, 3.009103, 17.877849], [1.113088, 1.668514, 4.402102], [1.078557, 1.680501, 12.353918], [1.014906, 1.70547, 20.329528], [3.955398, 1.125631, 3.522399], [3.930098, 1.129896, 11.49694], [3.889791, 1.123708, 19.514322], [1.658168, 4.504364, 4.426062], [1.638186, 4.513104, 12.369125], [1.588885, 4.49868, 20.230888], [4.519376, 3.957505, 3.533893], [4.489728, 3.962499, 11.512147], [4.428988, 3.985053, 19.496119], [5.0378, 5.429055, 5.949602], [5.020306, 5.433351, 13.905191], [3.392329, 2.609073, 5.988492], [3.357026, 2.611851, 13.938551], [3.243869, 2.756201, 21.931616], [0.034767, -0.04067, -0.004372], [5.618095, 0.0, 7.955355], [5.589357, 0.005985, 15.913284], [2.796595, 2.8215, 7.955355], [2.770445, 2.819301, 15.909391], [5.625503, -0.003996, 3.980142], [5.605642, 0.0, 11.933032], [5.579918, 0.002315, 19.894507], [2.819718, 2.821746, 3.986719], [2.784142, 2.8215, 11.933032], [2.726178, 2.817146, 19.889716], [2.861102, 5.38273, 1.951464], [2.850546, 5.38171, 9.928918], [2.815557, 5.374226, 17.897903], [5.603482, 2.549987, 1.971128], [5.551692, 2.56021, 9.959469], [5.517622, 2.577748, 17.939186], [2.736438, 0.261138, 5.982351], [2.717739, 0.26129, 13.937147], [0.052534, 3.082053, 5.949075], [0.016593, 3.08279, 13.906595], [-0.073238, 3.057795, 21.952661], [1.021109, 1.757712, 23.638478], [0.976259, 1.759859, 32.401306], [0.974492, 1.750317, 40.8481], [3.812495, 1.068815, 24.223889], [3.797759, 1.027789, 32.504588], [3.802011, 1.022755, 40.973406], [3.913934, 1.080696, 0.299642], [1.66544, 4.562204, 23.850355], [1.708263, 4.581359, 32.401306], [1.708405, 4.572013, 40.848213], [4.521249, 3.902587, 24.230448], [4.529763, 3.849289, 32.504588], [4.523893, 3.844122, 40.974177], [4.542116, 3.901903, 0.312957], [0.162816, 0.085261, 26.102905], [0.014615, -0.020311, 34.568091], [0.061587, -0.044286, 43.025949], [2.534726, 2.792779, 26.107436], [2.669907, 2.801189, 34.568091], [2.619598, 2.77496, 43.024795], [1.724619, 1.02458, 28.3514], [1.708263, 1.021019, 36.734877], [1.671341, 1.051637, 45.246407], [4.520434, 1.747958, 28.146568], [4.529763, 1.753088, 36.631595], [4.529807, 1.750933, 45.015925], [0.984368, 3.856426, 28.304554], [0.976259, 3.842519, 36.734877], [1.005607, 3.871448, 45.245237], [3.838887, 4.553455, 28.099423], [3.797759, 4.574588, 36.631595], [3.791302, 4.57369, 45.011965], [5.194167, -0.204574, 21.925206], [5.460521, -0.015299, 30.335486], [5.491407, -0.027082, 38.79838], [5.315395, -0.081092, 47.252722], [2.865815, 2.839352, 30.33664], [2.836115, 2.794418, 38.79838], [3.004778, 2.746422, 47.247839], [5.554811, 0.039227, 23.986274], [5.574511, -0.016926, 32.452947], [5.575485, -0.0248, 40.912916], [2.787474, 2.847731, 23.991949], [2.753011, 2.804574, 32.452947], [2.75008, 2.796903, 40.912252], [2.780984, 2.784841, -0.012287], [5.593805, -0.009273, 28.217788], [5.574511, -0.023696, 36.683236], [5.557511, -0.023324, 45.141173], [2.74834, 2.799526, 28.218815], [2.753011, 2.797804, 36.683236], [2.76439, 2.799573, 45.138778], [2.725574, -0.028689, 26.127872], [2.733682, -0.020311, 34.568091], [2.713843, -0.006941, 43.017465], [5.607774, 2.8002, 26.130194], [5.59384, 2.801189, 34.568091], [-0.033725, 2.812253, 43.018497], [2.711231, 0.187213, 21.959573], [2.795196, -0.03994, 30.344316], [2.77234, -0.027082, 38.79838], [2.780539, -0.00521, 47.214352], [5.550316, 2.800003, 30.337744], [5.555182, 2.794418, 38.79838], [5.543124, 2.81298, 47.216487]]}}, "run_times": ["r²SCAN relaxation of a strained layer in the DFT code, 4 runs (20 atoms): 38 to 61 s each on 16 vCPUs (AMD EPYC, Intel Xeon).", "r²SCAN bands and permittivity of a strained layer in the DFT code, 2 runs (20 atoms): 112 to 147 s each on 16 vCPUs (Intel Xeon).", "r²SCAN, HSE06, dielectric-dependent hybrid and spin–orbit levels of a strained layer in the DFT code, 2 runs (20 atoms): 118 to 211 s each on 16 vCPUs (AMD EPYC, Intel Xeon).", "r²SCAN relaxation of the superlattice (120 atoms): 391 s on 16 vCPUs (Intel Xeon)."]}